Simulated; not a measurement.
{"formula": "Ca4Bi2O", "space_group": "I4/mmm", "property": "point defect", "of": {"defect": "La on Ca's site", "site": ["Ca", "4e", 0, 0, 0.1632]}, "method": {"name": "HSE06 supercell at one k-point, with the atoms held where r²SCAN+rVV10 left them after a search in PBEsol, and corrected for its size", "program": "VASP 6.6.1, with our DFT code for the band gap and the permittivities, and pydefect 0.10.1 for the correction", "known_error": "Twenty donors' levels were 0.13 eV from measured ones on average, but the eight deeper than 0.1 eV were 0.3 off and the worst 1.2."}, "notes": ["Charges from +1 to −3 were calculated, in a supercell of 49 atoms whose images lie 10.5 Å apart. There, at one mean-value k-point, away from Γ, VASP relaxed 20 defect structures with PBEsol, and then, with r²SCAN+rVV10, the best at each charge that the defect held. A relaxation stops, often at its first step in the second functional, once it is predicted to gain under 4 meV more in the first or 8 meV in the second, and that gain is counted. One that runs out of steps may have up to 50 meV left. The size correction (after Kumagai and Oba) uses a static permittivity of 18 to 44 by axis. Of two sites it is on the one that is lowest at a charge of +1, by 0.31 eV in PBEsol. Its other charges were started only there, and on another site its levels may differ.", "Only the nearest neighbours are listed, so longer bonds may be left out.", "The remaining notes are on the crystal's structure and ground state.", "Without spin–orbit coupling, the gap in r²SCAN+rVV10 of a compound of Pb, Bi or Po can be far wider than the real one, as it is in PbTe and Bi₂Te₃.", "With spin–orbit coupling a gap in r²SCAN+rVV10 is usually too narrow, so it needn't be nearer the real one than the gap without."], "caution": "Some of these results are doubtful; see the notes after them.", "values": {"host_band_gap_eV": 1.43, "stable_charges": [1, 0], "transition_levels": [{"charges": "+1/0", "above_valence_band_eV": null, "below_conduction_band_eV": null}]}, "structure": {"cell": {"a": 4.715, "c": 16.432}, "sites": [["Ca", "4c", 0, 0.5, 0], ["Ca", "4e", 0, 0, 0.1632], ["Bi", "4e", 0, 0, 0.3594], ["O", "2a", 0, 0, 0]], "relaxed_in": "r²SCAN+rVV10", "starting_structure": "a calculated one from the Materials Project"}, "ground_state": {"method": "r²SCAN+rVV10", "program": "our DFT code", "energy_above_hull_meV_per_atom": 0, "magnetic_order": "none"}, "notes_on_the_results": {"notes": ["VASP then ran HSE06 on three of the defect's structures and on the perfect cell, with the atoms held. Those are the states that were stable in r²SCAN or might become so, and the hybrid hasn't tested any other charge. The valence-band top is the perfect cell's highest level, moved by r²SCAN's step from its k-point to the true top, and the gap of 1.4 eV is HSE06's by our DFT code. These values leave out spin–orbit coupling, which narrows the ground state's gap by 0.52 eV.", "A carrier is widely spread in the hybrid. In so small a cell its exchange with itself and the size correction then make its level too deep, so that isn't settled.", "As the Fermi level rises through the gap, the defect's charge goes from +1 to 0. (+1/0) isn't settled, and came out 1.41 eV above the valence-band top and 0.02 eV below the conduction-band bottom. No negative state was found to be stable in the gap (though the crossing (0/−1) lies only 0.27 eV inside the conduction band).", "Counting from the valence-band top, the study from r²SCAN+rVV10's energies, in the same gap, has (+1/0) shallow, under 0.01 eV from the conduction-band bottom by a hydrogen-like model.", "At a charge of +1, it has 1 O at 2.42 Å and 5 Bi at 3.25 to 3.37 Å, where Ca had 1 O at 2.68 Å and 5 Bi at 3.22 to 3.35 Å. At a charge of 0, with one unpaired electron and 46% of the atoms' spin on one La, it has 1 O at 2.44 Å and 5 Bi at 3.25 to 3.40 Å, where Ca had 1 O at 2.68 Å and 5 Bi at 3.22 to 3.35 Å.", "At a charge of 0 a carrier has a wide orbital, which in so small a cell gains up to 0.10 eV too much by exchange with itself, so it may be bound that much less.", "Where La has a partly filled d or f shell, its levels are less sure, since its structures and spins are r²SCAN's, and a hybrid too can misplace such a shell. At a charge of −1 the extra electrons spread widely from each of the search's usual starting structures that settled in PBEsol, whose conduction band lies too low. So four distorted starting structures were relaxed again at a k-point where that band lies 0.38 eV higher. None gave a settled structure with those electrons localised in the gap. A DX centre isn't ruled out."]}, "run_times": {"this_property": ["Our DFT code, r²SCAN single point, 2 runs (7 atoms): 5 s (75 k-points) and 6 s (243 k-points) on 4 vCPUs (AMD EPYC).", "Our DFT code, r²SCAN single point with band energies, 4 runs (7 atoms): from 5 s (75 k-points, bands at 12 k-points) to 8 s (75 k-points, bands at 39 k-points) on 4 vCPUs (AMD EPYC), summing to 25 s.", "Our DFT code, HSE06 single point with band energies (7 atoms, 147 k-points, bands at 3 k-points): 61 s on 16 vCPUs (AMD EPYC).", "Our DFT code, r²SCAN DFPT Γ-point phonons, permittivity and Born charges with their ground state (7 atoms, 147 k-points, 1,176-point k-mesh for the density and further k-points of its own for the field's response): 82 s on 16 vCPUs (AMD EPYC).", "Our DFT code, r²SCAN DFPT Γ-point phonons with their ground state (7 atoms, 512 k-points): 41 s on 16 vCPUs (AMD EPYC).", "pydefect, finite-size charge corrections, 23 runs: 2 to 3 s each on 4 vCPUs, summing to 56 s.", "Its runs, timed or not, include those on the perfect crystal, and the semilocal search for the defect's structures."]}}